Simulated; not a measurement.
{"formula": "Y2O2(CO3)", "space_group": "Ama2", "property": "spin–orbit splittings at the band edges", "method": {"name": "r²SCAN with spin–orbit coupling", "program": "dft", "known_error": "In our tests on 11 semiconductors with no atom heavier than tellurium, r²SCAN's split-off energies were typically 5% under the measured ones (in Carrier and Wei, arXiv:cond-mat/0403409), while its gaps are usually too narrow, and its spin splittings have had only one test against measurement (Sakano et al., arXiv:1205.3005)."}, "notes": ["The bands, and so the gap, were made self-consistent with spin–orbit coupling, with no atom moved.", "Coordinates of k are in the reciprocal axes of the conventional cell.", "The remaining notes are on the crystal's structure and ground state.", "The gap in r²SCAN is typically 20 to 30% too narrow, by our tests."], "caution": "The crystal's structure or ground state is in some doubt; see the notes after the results.", "structure": {"cell": {"a": 15.093, "b": 6.591, "c": 3.899}, "sites": [["Y", "8c", 0.0933, 0.1672, 0], ["C", "4b", 0.25, 0.0359, 0.3851], ["O", "4b", 0.25, 0.1265, 0.0981], ["O", "8c", 0.0575, 0.3315, 0.5021], ["O", "8c", 0.1744, 0.4929, 0.0208]], "relaxed_in": "r²SCAN", "starting_structure": "a calculated one from the Open Quantum Materials Database"}, "values": {"r²SCAN_gap_without_the_coupling_eV": 4.95, "r²SCAN_gap_with_the_coupling_eV": 4.95, "valence_top_at": "near k = (0, 0.25, 0.58)", "conduction_bottom_at": "near k = (0, 0, 0.66)", "valence_spin_splitting_meV": 1, "conduction_spin_splitting_meV": 0}, "ground_state": {"method": "r²SCAN", "program": "dft", "energy_above_hull_meV_per_atom": 34, "magnetic_order": "none"}, "notes_on_the_results": {"notes": ["Without the coupling, neither edge is a threefold level that lies clear of the other bands, so no split-off energy is given.", "Spins at the valence edge: the band's two branches lie within 1 meV of each other. The edge is a valley away from the k-points at which time reversal makes them meet, so it has no linear coefficient.", "Spins at the conduction edge: the band's two branches lie within 1 meV of each other. The edge is a valley away from the k-points at which time reversal makes them meet, so it has no linear coefficient.", "The remaining notes are on the crystal's structure and ground state.", "The crystal lies 34 meV per atom above another structure of this formula, one built by analogy with a form of La₂CO₅, in space group C2/c."]}, "run_times": {"this_property": ["r²SCAN+SOC single point with band energies (16 atoms, 48 k-points, with a search for the band edges over many further k-points): 30 s on 16 vCPUs (AMD EPYC)."]}}